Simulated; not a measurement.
{"formula": "CaNi6Ga6", "space_group": "Immm", "property": "Bader charges", "method": {"name": "r²SCAN, with Bader's analysis of the density", "program": "our DFT code", "known_error": "In our tests on over 100 crystals, our DFT code's and VASP's mean charges of an element differed by 0.01 e in the median, and by about 0.3 e at most, in perchlorates, where our DFT code's match a calculation with all the electrons."}, "notes": ["Sites are numbered by element in the order of the structure's list, and are given only where an element's atoms differ by 0.05 e or more.", "A Bader charge is not an oxidation state: in a salt it's usually smaller, and in an alloy it also counts how the atoms share the space.", "Our own script averages the atoms' charges, and gives any maximum of the density on a bond between two like atoms of a non-metal or metalloid to those atoms.", "Electrons between the atoms, as in an electride, count as an atom's unless the density has a maximum there."], "values": {"mean_charges_e": {"Ca": 1.31, "Ni": -0.36, "Ga": 0.15}, "charges_of_unlike_sites_e": {"Ga1": 0.12, "Ga2": 0.21, "Ga3": 0.1}, "mean_basin_volumes_Å3": {"Ca": 11.8, "Ni": 12.8, "Ga": 14.3}}, "structure": {"cell": {"a": 4.972, "b": 8.172, "c": 8.588}, "sites": [["Ca", "2a", 0, 0, 0], ["Ni", "4h", 0, 0.2595, 0.5], ["Ni", "8k", 0.25, 0.25, 0.25], ["Ga", "4g", 0, 0.341, 0], ["Ga", "4i", 0, 0, 0.3449], ["Ga", "4j", 0.5, 0, 0.1851]], "relaxed_in": "r²SCAN", "starting_structure": "a calculated one from the Alexandria database"}, "ground_state": {"method": "r²SCAN", "program": "our DFT code", "energy_above_hull_meV_per_atom": 22, "magnetic_order": "none"}, "run_times": {"this_property": ["Our DFT code, r²SCAN single point with Bader charges (13 atoms, 540 k-points): 19 s on 16 vCPUs (AMD EPYC)."]}}